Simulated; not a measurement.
{"formula": "Sc4CoSb", "space_group": "C2/c", "property": "Bader charges", "method": {"name": "r²SCAN, with Bader's analysis of the density", "program": "our DFT code", "known_error": "In our tests on over 100 crystals, our DFT code's and VASP's mean charges of an element differed by 0.01 e in the median, and by about 0.3 e at most, in perchlorates, where our DFT code's match a calculation with all the electrons."}, "notes": ["A Bader charge is not an oxidation state: in a salt it's usually smaller, and in an alloy it also counts how the atoms share the space.", "Our own script averages the atoms' charges, and gives any maximum of the density on a bond between two like atoms of a non-metal or metalloid to those atoms.", "The values leave out spin–orbit coupling.", "The remaining notes are on the crystal's structure and ground state.", "r²SCAN puts the magnetic metals Cr, Fe and Co too low in energy beside many of their compounds, so one that has been made can seem unstable, most of all where that element is among its competing phases."], "caution": "Some of these results are doubtful; see the notes after them.", "values": {"mean_charges_e": null}, "structure": {"cell": {"a": 8.268, "b": 12.362, "c": 5.571, "beta": 113.39}, "sites": [["Sc", "8f", 0.1082, 0.1657, 0.0672], ["Sc", "8f", 0.2241, 0.4285, 0.3501], ["Co", "4e", 0, 0.0003, 0.25], ["Sb", "4e", 0, 0.6286, 0.25]], "relaxed_in": "r²SCAN", "starting_structure": "a calculated one from the Alexandria database"}, "ground_state": {"method": "r²SCAN", "program": "our DFT code", "energy_above_hull_meV_per_atom": 54, "magnetic_order": "ferromagnetic", "kind_of_order_is_decided_in_this_method": false}, "notes_on_the_results": {"notes": ["A run for this analysis departs from the ground state's: a moment differs by 0.16 μB. So one of the two isn't converged, or they are in different states. For that reason its figures, which follow, don't count as the crystal's values.", "Bader charges, in e, as each element's mean: Sc +1.22, Co −2.69 and Sb −2.19.", "The atoms' regions have mean volumes, in Å³, of: Sc 15.3, Co 27.7 and Sb 41.9.", "The remaining notes are on the crystal's structure and ground state.", "The magnetic order is undecided, since the lowest states are too close to rank with confidence. DFT often gives a metal weak moments that the real one lacks, so this one's may not be real."]}, "run_times": {"this_property": ["Our DFT code, r²SCAN single point with Bader charges (12 atoms, 320 k-points, spin-polarised): 4.0 min on 16 vCPUs (AMD EPYC)."]}}